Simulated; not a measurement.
{"series": "IrF5* → IrF4* + F*, on the clean faces of conductors", "what_changes": "the face", "about": "These values are gathered from the members' own records, and the series may have further members that aren't given here. A pair of members is compared in the methods that have both. The methods disagree on it if two put it in opposite orders, each by more than any stated margin, and it's otherwise too close to tell if one is within that margin. Signs are counted likewise. A percentage is null where the mean size is within the margin. Agreement between methods doesn't show that they're right.", "quantities": [{"quantity": "the reaction's energy, in eV", "methods_and_checks": ["Plane-wave PAW DFT. rev-vdW-DF2 made the structures and vibrations, from starts that learned potentials proposed, and r²SCAN+rVV10, optB88-vdW and RPBE are single points on those structures. optB88-vdW is close kin to rev-vdW-DF2, so their agreement shows little, and RPBE has no dispersion, so it binds large fragments too weakly. A star marks what is adsorbed. Each fragment is alone in its cell on a clean face, where a film that grows is crowded and rough. Energies are electronic, with no zero-point energy unless they say so. Against 9 binding energies of H, O and small molecules on Ru, Rh and Ir, derived from measurements, the mean absolute error was 0.33 eV (29% of the mean size) in rev-vdW-DF2, 0.49 (43%) in r²SCAN+rVV10, 0.33 (29%) in optB88-vdW and 0.29 (25%) in RPBE. In rev-vdW-DF2, all of them were too strong. RPBE's error is mostly that of NH₃ and two alkanes, which it binds too weakly or not at all. In rev-vdW-DF2, 7 differences between them of over 0.2 eV (0.61 on average) were 25% off, and 100% had the right sign. So rev-vdW-DF2 missed our pass mark (0.2 eV and 25%, with differences under 50% off and 85% right in sign). Trends between faces are barely tested. No measured case had a halogen, a precursor or a large ligand, or was on Mo or a compound. In all 26 whole reactions that were checked against tabulated enthalpies (of metal halides, carbonyls and RuO₄), all four methods put the way from the gaseous precursor to the film too far uphill, by a mean 1.6 to 1.9 eV a molecule (47% to 57% of the mean size). Their spread doesn't show this error, and how it's shared among the steps is unknown."], "members": [{"member": "Ir(100)", "rev-vdW-DF2": -0.4, "r²SCAN+rVV10": -0.47, "optB88-vdW": -0.51, "RPBE": -0.29}, {"member": "Ir(111)", "rev-vdW-DF2": -0.33, "r²SCAN+rVV10": -0.21, "optB88-vdW": -0.36, "RPBE": -0.42}, {"member": "Ir(211)", "rev-vdW-DF2": -0.74, "r²SCAN+rVV10": -0.54, "optB88-vdW": -0.77, "RPBE": -1.2}, {"member": "IrAl(110)", "rev-vdW-DF2": -1.2, "r²SCAN+rVV10": -1.19, "optB88-vdW": -1.3, "RPBE": -1.15}, {"member": "IrSi(011)", "rev-vdW-DF2": -1.96, "r²SCAN+rVV10": -2.11, "optB88-vdW": -1.98, "RPBE": -1.95}], "agreement": {"margin": 0.05, "all methods but RPBE": {"on_each_member's_sign": {"agree": 5, "disagree": 0}, "on_each_pair's_order": {"agree": 10, "disagree": 0}}, "all methods": {"on_each_member's_sign": {"agree": 5, "disagree": 0}, "on_each_pair's_order": {"agree": 8, "disagree": 1, "too_close_to_tell": 1}}, "r²SCAN+rVV10 against rev-vdW-DF2": {"on_each_member's_sign": {"agree": 5, "disagree": 0}, "on_each_pair's_order": {"agree": 10, "disagree": 0}, "mean_difference": 0.022, "mean_absolute_difference_as_percent_of_the_mean_size": 11.9, "mean_absolute_difference_in_changes_between_members_as_percent_of_their_mean_size": 21.9}, "optB88-vdW against rev-vdW-DF2": {"on_each_member's_sign": {"agree": 5, "disagree": 0}, "on_each_pair's_order": {"agree": 10, "disagree": 0}, "mean_difference": -0.058, "mean_absolute_difference_as_percent_of_the_mean_size": 6.3, "mean_absolute_difference_in_changes_between_members_as_percent_of_their_mean_size": 6.2}, "RPBE against rev-vdW-DF2": {"on_each_member's_sign": {"agree": 5, "disagree": 0}, "on_each_pair's_order": {"agree": 8, "disagree": 1, "too_close_to_tell": 1}, "mean_difference": -0.076, "mean_absolute_difference_as_percent_of_the_mean_size": 15.6, "mean_absolute_difference_in_changes_between_members_as_percent_of_their_mean_size": 31.5}}}, {"quantity": "the barrier, as the rise from the reactants to the highest of them, the top and the products, in eV", "methods_and_checks": ["Plane-wave PAW DFT. rev-vdW-DF2 made the structures and vibrations, from starts that learned potentials proposed, and r²SCAN+rVV10, optB88-vdW and RPBE are single points on those structures. optB88-vdW is close kin to rev-vdW-DF2, so their agreement shows little, and RPBE has no dispersion, so it binds large fragments too weakly. A star marks what is adsorbed. Each fragment is alone in its cell on a clean face, where a film that grows is crowded and rough. Energies are electronic, with no zero-point energy unless they say so. Against 15 barriers of small molecules on Ru, Rh, Ir and NiAl, derived from measurements (three are those of functionals that match molecular beams, one of them RPBE), the mean absolute error was 0.41 eV (46% of the mean size) in rev-vdW-DF2, 0.50 (55%) in r²SCAN+rVV10, 0.35 (39%) in optB88-vdW and 0.16 (18%) in RPBE. On average rev-vdW-DF2 put the 7 from the gas 0.56 eV (77%) too low, the 5 splittings on the surface 0.29 eV (31%) too low and the 3 recombinations 0.28 eV (22%) too high. In rev-vdW-DF2, 29 differences between them of over 0.2 eV (0.87 on average) were 58% off, and 86% had the right sign. So rev-vdW-DF2 missed our pass mark (0.2 eV and 25%, with differences under 50% off and 85% right in sign). RPBE met it. Trends between faces are barely tested. No measured case had a halogen, a precursor or a large ligand, or was on Mo or a silicide. In all 26 whole reactions that were checked against tabulated enthalpies (of metal halides, carbonyls and RuO₄), all four methods put the way from the gaseous precursor to the film too far uphill, by a mean 1.6 to 1.9 eV a molecule (47% to 57% of the mean size). Their spread doesn't show this error, and how it's shared among the steps is unknown."], "members": [{"member": "Ir(100)", "rev-vdW-DF2": 0.45, "r²SCAN+rVV10": 0.59, "optB88-vdW": 0.36, "RPBE": 0.39}, {"member": "Ir(111)", "note": "Further bonds part past its top.", "rev-vdW-DF2": 0.43, "r²SCAN+rVV10": 0.5, "optB88-vdW": 0.43, "RPBE": 0.43}, {"member": "Ir(211)", "rev-vdW-DF2": 0.13, "r²SCAN+rVV10": 0.23, "optB88-vdW": 0.13, "RPBE": 0.16}, {"member": "IrAl(110)", "rev-vdW-DF2": 0.31, "r²SCAN+rVV10": 0.33, "optB88-vdW": 0.31, "RPBE": 0.32}, {"member": "IrSi(011)", "rev-vdW-DF2": 0.19, "r²SCAN+rVV10": 0.17, "optB88-vdW": 0.17, "RPBE": 0.13}], "agreement": {"margin": 0.05, "all methods but RPBE": {"on_each_member's_sign": {"agree": 5, "disagree": 0}, "on_each_pair's_order": {"agree": 7, "disagree": 2, "too_close_to_tell": 1}}, "all methods": {"on_each_member's_sign": {"agree": 5, "disagree": 0}, "on_each_pair's_order": {"agree": 7, "disagree": 2, "too_close_to_tell": 1}}, "r²SCAN+rVV10 against rev-vdW-DF2": {"on_each_member's_sign": {"agree": 5, "disagree": 0}, "on_each_pair's_order": {"agree": 8, "disagree": 1, "too_close_to_tell": 1}, "mean_difference": 0.062, "mean_absolute_difference_as_percent_of_the_mean_size": 23.2, "mean_absolute_difference_in_changes_between_members_as_percent_of_their_mean_size": 45.5}, "optB88-vdW against rev-vdW-DF2": {"on_each_member's_sign": {"agree": 5, "disagree": 0}, "on_each_pair's_order": {"agree": 7, "disagree": 0, "too_close_to_tell": 3}, "mean_difference": -0.022, "mean_absolute_difference_as_percent_of_the_mean_size": 7.3, "mean_absolute_difference_in_changes_between_members_as_percent_of_their_mean_size": 22.7}, "RPBE against rev-vdW-DF2": {"on_each_member's_sign": {"agree": 5, "disagree": 0}, "on_each_pair's_order": {"agree": 8, "disagree": 0, "too_close_to_tell": 2}, "mean_difference": -0.016, "mean_absolute_difference_as_percent_of_the_mean_size": 10.6, "mean_absolute_difference_in_changes_between_members_as_percent_of_their_mean_size": 28.4}}}]}